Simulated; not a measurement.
{"formula": "NaFeO2", "space_group": "P4_12_12", "property": "effective masses", "method": {"name": "r²SCAN+U without spin–orbit coupling or phonons, as the bare bands' conductivity masses, averaged over each edge's carriers at 300 K", "program": "The DFT code and BoltzTraP2 26.3.1"}, "notes": ["A carrier's mass is the harmonic mean over directions.", "The distance to the next band is the least at one k-point, among the states within 0.1 eV of the edge.", "The moments are held in their order, which a real crystal may have lost at 300 K. Another order, even of nearly the same energy, can halve or double a heavy mass.", "These masses can depend strongly on the U, and with the same U two codes differed by a quarter in one of our tests. Real carriers in such a crystal may hop as small polarons, which are left out.", "The remaining notes are on the crystal's structure and ground state.", "A real form can lie above another if it is made at high pressure or temperature. DFT can also misrank two forms, as r²SCAN puts rutile above anatase, and hcp Co above bcc.", "In our tests on oxides, the gap in r²SCAN with a U missed measured ones by 0.5 eV on average, and was about as often too wide as too narrow.", "r²SCAN+U can choose the wrong magnetic order, or give one to a crystal that really has none."], "caution": "Some of these results are doubtful; see the notes after them.", "values": {"electron_mass_mₑ": 11, "electron_masses_by_direction_mₑ": {"in the ab plane": 12, "along c": 9.2}, "electron_density_of_states_mass_mₑ": 7.7, "effective_density_of_conduction_states_at_300_K_per_cm3": 5.4e+20, "conduction_bottom_at": "Γ", "distance_to_the_next_conduction_band_of_its_spin_eV": 0.0, "hole_mass_mₑ": 3.8, "hole_masses_by_direction_mₑ": {"in the ab plane": 3.6, "along c": 4.1}, "hole_density_of_states_mass_mₑ": 9.1, "effective_density_of_valence_states_at_300_K_per_cm3": 6.9e+20, "valence_top_at": "X", "distance_to_the_next_valence_band_of_its_spin_eV": 0.0}, "structure": {"cell": {"a": 5.562, "c": 7.185}, "sites": [["Na", "4a", 0.198, 0.198, 0], ["Fe", "4a", 0.8141, 0.8141, 0], ["O", "8b", 0.1464, 0.7783, 0.9636]], "relaxed_in": "r²SCAN+U (U = 2.5 eV on Fe)", "starting_structure": "a calculated one from the Materials Project"}, "ground_state": {"method": "r²SCAN+U", "program": "dft", "energy_above_hull_meV_per_atom": 10, "magnetic_order": "antiferromagnetic"}, "notes_on_the_results": {"notes": ["The remaining notes are on the crystal's structure and ground state.", "The crystal lies 10 meV per atom above another structure of this formula, one from the Materials Project in space group R-3m."], "on_the_method": {"known_error": "We have no test on magnets or on bands as narrow as its electrons' and holes', whose masses depend strongly on the functional and the U, and whose real carriers often hop as small polarons."}}, "run_times": {"this_property": ["r²SCAN+U single point with band energies, 5 runs (16 atoms, 192 k-points, spin-polarised): from 22 s (bands at 55 k-points) to 69 s (bands at 320 k-points) on 16 vCPUs (AMD EPYC), summing to 4.0 min.", "BoltzTraP2, band interpolation and Boltzmann transport (16 atoms, 26 bands, 475 irreducible k-points): 11 s on 4 vCPUs (Intel Xeon).", "Together these used 65 vCPU-minutes."]}}